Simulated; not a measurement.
{"formula": "LaY3Ga2", "space_group": "Pmc2_1", "property": "magnetic ground state among collinear orders", "method": {"name": "r²SCAN", "program": "dft", "known_error": "On metals with no moment on V to Ni or in an f shell in our tests, it told rightly whether a magnet has a net moment or is an antiferromagnet in 4 of 7, gave moments to 7 of 18 that have no magnetic order, and made weak magnets' moments several times too large. Its competing phases and elements may have used any of our builds. Put on one zero, their energies agreed within 0.13 meV per atom in nine of ten, but about one magnetic run in fifty ended in another state."}, "notes": ["The moments are spins alone, and a site's is that within a sphere whose radius is about 0.4 of its atom's shortest bond.", "A label such as Y1 counts that element's sites, in the structure's order.", "The polarisation is averaged over about 0.1 eV.", "r²SCAN can give a metal moments that are too large, or that the real one lacks, and can choose the wrong order."], "caution": "Some of these results are doubtful; see the notes after them.", "structure": {"cell": {"a": 4.651, "b": 8.962, "c": 8.067}, "sites": [["La", "2a", 0, 0.0856, 0], ["Y", "2a", 0, 0.3299, 0.3791], ["Y", "2b", 0.5, 0.1837, 0.668], ["Y", "2b", 0.5, 0.4162, 0.0517], ["Ga", "2a", 0, 0.3688, 0.7513], ["Ga", "2b", 0.5, 0.1351, 0.2877]], "relaxed_in": "r²SCAN", "starting_structure": "a calculated one from the Alexandria database"}, "values": {"magnetic_order": "ferromagnetic", "kind_of_order_is_decided_in_this_method": true, "net_moment_μB_per_formula_unit": 2.01, "magnetisation_T": 0.14, "site_moments_μB": {"La": 0.26, "Y1": 0.16, "Y2": 0.17, "Y3": 0.3, "Ga1": -0.09, "Ga2": -0.09}, "spin_polarisation_at_fermi_level_percent": 94, "list_of_orders": [{"order": "parallel spins", "energy_meV_per_magnetic_atom": 0}, {"order": "spins opposed in none of the Y1–Y3 pairs at 3.54 Å, all of the La–Y2 pairs at 3.61 Å, none of the La–La pairs at 4.65 Å and none of the Y1–Y1 pairs at 4.65 Å", "energy_meV_per_magnetic_atom": 7.9}, {"order": "spins opposed in all of the Y1–Y3 pairs at 3.54 Å, none of the La–Y2 pairs at 3.61 Å, none of the La–La pairs at 4.65 Å and none of the Y1–Y1 pairs at 4.65 Å (0.2 μB on only 2/3 of the Y)", "energy_meV_per_magnetic_atom": 16.0}]}, "ground_state": {"method": "r²SCAN", "program": "dft", "energy_above_hull_meV_per_atom": 31}, "notes_on_the_results": {"notes": ["By their coarse meshes of k-points, the list's energies can be several meV off.", "The crystal's relaxation moved far from the starting structure.", "This is the lowest state found from 40 collinear starts. The list's distances and energies, per La or Y atom, are from rougher runs with fewer k-points, on the structure relaxed from parallel spins. With the full k-points, and relaxed only where that promised a gain, the best other state lies 7.6 meV per La or Y atom higher. The list leaves out further states, from +19.6 up."]}}